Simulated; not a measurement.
{"formula": "Ag2GeS3", "space_group": "Cc", "property": "Seebeck coefficient against doping and temperature", "of": {"carriers": "holes"}, "method": {"name": "Boltzmann equation at a constant relaxation time, on HSE06's bands with spin–orbit coupling, as our own script fitted them to its levels and r²SCAN's", "program": "The DFT code and BoltzTraP2 26.3.1", "known_error": "In our tests on 16 doped crystals with gaps under 1 eV in r²SCAN, it missed 66 measured coefficients by 20 μV/K in the median, and nine in ten by under 70."}, "notes": ["BoltzTraP2 interpolated the bands from 268 k-points that symmetry leaves distinct, and misses further points near the edges by about 1 meV.", "Each mass is that of one parabolic band with as many holes and the same conductivity or Seebeck coefficient.", "The values without an axis are for grains of all orientations side by side. In so low a symmetry the axes are the conductivity's principal ones, which are found anew at each doping and temperature.", "While one sign of carrier conducts, the coefficient depends on how the relaxation time changes with energy, and not on its length. The second set of values has scattering in proportion to the density of states, which in doped crystals missed measurements by more, nearly always falling short, and sometimes had the wrong sign.", "Doping only moves the Fermi level in the static crystal's bands, which is crude at 10²¹ per cm³. Phonon drag and polarons are left out, and whether the crystal can be so doped or so heated isn't calculated.", "The remaining notes are on the crystal's structure and ground state.", "r²SCAN puts Cu's and Ag's filled d levels too high, so such a compound's gap is typically 0.6 to 1.1 eV too narrow, and can close."], "caution": "Some of these results are doubtful; see the notes after them.", "structure": {"cell": {"a": 6.739, "b": 12.371, "c": 6.639, "beta": 105.44}, "sites": [["Ag", "4a", 0, 0.0971, 0], ["Ag", "4a", 0.0213, 0.2593, 0.5112], ["Ge", "4a", 0.4751, 0.0804, 0.4801], ["S", "4a", 0.1058, 0.4334, 0.3427], ["S", "4a", 0.1252, 0.2753, 0.9027], ["S", "4a", 0.1406, 0.0812, 0.3997]], "relaxed_in": "r²SCAN", "starting_structure": "a calculated one from the Open Quantum Materials Database"}, "values": {"net_doping_per_cm3": [1e+18, 1e+19, 1e+20, 1e+21], "seebeck_coefficient_microvolt_per_K": {"300 K": [605, 409, 231, 83], "600 K": [715, 517, 322, 141], "900 K": [765, 567, 370, 180]}, "seebeck_coefficient_with_scattering_by_density_of_states_microvolt_per_K": {"300 K": [470, 276, 110, 34], "600 K": [615, 418, 228, 83], "900 K": [669, 494, 299, 129]}, "seebeck_coefficient_by_axis_microvolt_per_K": {"best conducting": {"300 K": [596, 400, 223, 79], "600 K": [707, 509, 314, 133], "900 K": [756, 558, 360, 169]}, "second": {"300 K": [625, 429, 243, 77], "600 K": [712, 514, 317, 129], "900 K": [758, 560, 362, 171]}, "third": {"300 K": [613, 418, 247, 114], "600 K": [757, 559, 365, 187], "900 K": [808, 611, 413, 221]}}, "conductivity_over_relaxation_time_1e18_per_ohm_m_s": {"300 K": [0.023, 0.22, 2.0, 15], "600 K": [0.015, 0.15, 1.4, 12], "900 K": [0.011, 0.11, 1.1, 9.9]}, "conductivity_over_relaxation_time_by_axis_1e18_per_ohm_m_s": {"best conducting": {"300 K": [0.043, 0.43, 3.8, 26], "600 K": [0.027, 0.27, 2.6, 20], "900 K": [0.02, 0.2, 1.9, 16]}, "second": {"300 K": [0.017, 0.17, 1.6, 12], "600 K": [0.012, 0.12, 1.1, 9.2], "900 K": [0.0088, 0.088, 0.86, 7.4]}, "third": {"300 K": [0.0076, 0.074, 0.67, 5.9], "600 K": [0.0061, 0.061, 0.61, 5.8], "900 K": [0.0058, 0.058, 0.58, 5.7]}}, "undoped_seebeck_coefficient_microvolt_per_K": {"900 K": -697}, "undoped_seebeck_coefficient_with_scattering_by_density_of_states_microvolt_per_K": {"900 K": -825}, "undoped_seebeck_coefficient_by_axis_microvolt_per_K": {"best conducting": {"900 K": -630}, "second": {"900 K": -724}, "third": {"900 K": -771}}, "undoped_conductivity_over_relaxation_time_1e18_per_ohm_m_s": {"900 K": 0.00061}, "undoped_conductivity_over_relaxation_time_by_axis_1e18_per_ohm_m_s": {"best conducting": {"900 K": 0.00076}, "second": {"900 K": 0.00055}, "third": {"900 K": 0.0005}}, "undoped_carriers_of_each_sign_per_cm3": {"900 K": 4900000000000000.0}, "fermi_level_below_the_valence_band_top_eV": {"300 K": [-0.11, -0.05, 0.02, 0.12], "600 K": [-0.3, -0.18, -0.06, 0.09], "900 K": [-0.51, -0.33, -0.15, 0.05]}, "conductivity_mass_in_electron_masses": {"300 K": [1.3, 1.3, 1.4, 1.9], "600 K": [1.9, 1.9, 2.0, 2.4], "900 K": [2.5, 2.5, 2.5, 2.9]}, "seebeck_mass_in_electron_masses": {"300 K": [2.4, 2.4, 2.7, 2.9], "600 K": [2.8, 2.8, 2.8, 2.8], "900 K": [2.7, 2.7, 2.7, 2.7]}, "highest_power_factor_over_relaxation_time_1e10_W_per_m_K2_s": {"300 K": 14, "600 K": 24, "900 K": 32}, "doping_at_that_power_factor_per_cm3": {"300 K": 3e+20, "600 K": 6e+20, "900 K": 1e+21}, "seebeck_coefficient_at_that_power_factor_microvolt_per_K": {"300 K": 149, "600 K": 175, "900 K": 180}, "gap_of_these_bands_eV": 1.54}, "ground_state": {"method": "r²SCAN", "program": "dft", "energy_above_hull_meV_per_atom": 7, "magnetic_order": "none"}, "notes_on_the_results": {"notes": ["The bands are r²SCAN's, corrected by a fit to HSE06's own levels at 38 k-points. Near the edges the fit misses a point that is left out of it by about 2 meV, on average.", "The bands have a gap of 1.54 eV, against a gap of 0.87 eV in r²SCAN with spin–orbit coupling.", "Within 0.3 eV of their top, the valence bands have maxima at Γ (one valley), at a point near k = (0.58, 0, −0.48) (2 valleys, in one spin–orbit branch, 0.21 eV lower), at Γ (one valley, 0.23 eV lower), at Γ (one valley, 0.28 eV lower) and further off at other points. Here k is in the reciprocal axes of the conventional cell. Valleys with a barrier of under 15 meV between them count as one. Where the coupling parts the spins, a valley that is named for a point may lie beside it.", "At 900 K and light doping, the undoped crystal's own electrons and holes shrink the second set's values, which then hang on the gap.", "The undoped values hang on the gap, and the coefficient above all on the assumption that electrons and holes have the same relaxation time. At 900 K they hold only for a perfect crystal, since a real one's defects can outnumber so few carriers. At 900 K the coefficient can be tens of μV/K off, since the sums count no state over 18 kT from the Fermi level. At 300 and 600 K the gap is too wide for the sums to give them.", "The highest power factor is sought among the dopings of 10¹⁷ to 10²¹ per cm³ that give the coefficient the carriers' own sign, and leave the Fermi level within 0.5 eV of the gap. At 900 K it is still rising at one of those limits.", "The remaining notes are on the crystal's structure and ground state.", "Started from a learned potential's guess instead, DFT relaxes the crystal into another form, with space group Cc and 21.77 Å³ per atom, which is 7 meV per atom lower.", "The crystal lies 7 meV per atom above another structure of this formula, one from our own calculations in space group Cc too but with its atoms arranged differently."]}, "run_times": {"this_property": ["r²SCAN+SOC single point with band energies, 8 runs (12 atoms, 80 k-points): from 19 s (bands at 5 k-points) to 57 s (bands at 86 k-points) on 16 vCPUs (AMD EPYC), summing to 4.5 min.", "Gaussian-process model of a hybrid's correction to the bands, 3 runs: 2 s each on 4 vCPUs, summing to 6 s.", "HSE06+SOC single point with band energies, 2 runs (12 atoms, 18 k-points, light settings): 3.6 min (bands at 12 k-points) and 3.7 min (bands at 18 k-points) on 16 vCPUs (AMD EPYC).", "BoltzTraP2, band interpolation and Boltzmann transport (12 atoms, 14 bands, 268 irreducible k-points): 6 s on 4 vCPUs (AMD EPYC).", "BoltzTraP2, band interpolation and search for valleys (12 atoms, 14 bands, 268 irreducible k-points): 3 s on 4 vCPUs (AMD EPYC).", "Together these used 3.2 vCPU-hours."]}}